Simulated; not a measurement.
{"film": "amorphous Ga–Zn oxide (Ga:Zn = 1:5)", "defect": "an added water molecule", "series": "Water molecules in amorphous Ga–Zn oxide (Ga:Zn = 1:5), from site to site", "method": "Plane-wave PAW DFT in our DFT code, at the one k-point (¼, ¼, ¼) and at the film's own fixed lattice. r²SCAN found the structures, with the middle of a smooth cutoff at 330 eV in the searches and then at 540 eV. HSE06, DD-PBE0 and HISS are single points at those structures, at 510 eV. DD-PBE0 has 1/ε∞ = 0.288 of exact exchange, by the film's calculated ε∞, and HISS is a double range-separated hybrid. An even number of electrons was relaxed without spin, and then tested for a lower magnetic state in r²SCAN, but not in the hybrids. \"HSE06, relaxed\" is no single point, but has each structure converged again in HSE06. At each charge DFT relaxed starting structures about the site. Where a first round of those gave a form of the wanted sort, with an even number of electrons, a learned potential proposed more. The lowest form of that sort was taken, which needn't be the lowest in the cell. Where hops were searched, it then settled, step by step, into any lower minimum that it reaches with its charge kept, either over less than 0.2 eV or, if that minimum is no hop away, by a way no higher than its lowest hop. The film wasn't annealed about it. Only the neutral molecule was searched, whole or split into two hydroxyls. For those, each H in turn was also tried on every O within 6 Å of the chosen one, so they needn't be neighbours. The first starts lay within about 3.5 Å of the chosen O, and were followed wherever they relaxed to. No dispersion correction was added, which would lower a molecule's energy in the film. Its turning and rattling are treated as harmonic vibrations, which is crude in a wide void. A formation energy counts from the free molecule at rest. The edges are from a 2×2×2 mesh through Γ. Electrons that spread over more than a quarter of the atoms are the band's, and give no value. Atoms' charges and spins, lengths and harmonic wavenumbers are r²SCAN's, the last with all but the defect's own atoms held. A free energy adds the ideal gases, those atoms' modes and an O₂'s spin states, less the chosen O's three modes for each O of the film that those atoms include or replace, and no other change in the film's vibrations or edges. To see whether the glass itself had relaxed, each of r²SCAN's forms was undone and relaxed, which can miss a gain. A form one hop away wasn't, and may include one. It's the end of a hop that was recorded, and others may end lower. In, Ga and Zn count as bonded to O, F or N within 2.65, 2.35 and 2.5 Å, and to Cl within 0.35 more. Two anions are bonded within 2.1 Å, or 2.3 with Cl. A metal's count of O leaves out an added O₂. Its bond to O is broken or made if it passes that length by 0.15 Å on both sides. Coordinates are in Å from the middle of the defect's anions, or from the O that has most of a lone hole, as are a form's distances to the chosen site and to other forms. The film's change leaves out any atom that is added or taken out, with its bonds.", "film's_making": "The film is modelled by 7 cubic, periodic and stoichiometric cells of 150 atoms, with no surface and no hydrogen of their own. A learned potential cooled each from a melt, at 30 K/ps from 1,900 to 700 K, at no pressure. Most compositions were cooled more slowly, but those like this one then tend to crystallise. 1 more of this film's cells was dropped for beginning to crystallise. r²SCAN relaxed the cells to zero pressure, though a cube keeps a shear stress of about 1 GPa, and aged them: it put a vacancy (neutral, and +2) or a proton at each O, or a hydride beside each metal atom, relaxed, undid that and relaxed again, and kept any form that was over 0.04 eV lower with no O–O or metal–metal bond. A wider search can still find lower ones. A sputtered or ALD film isn't made so, and its structure may differ.", "known_errors": "At 30 sites of ten such defects in three compositions, r²SCAN's search was repeated with up to twice the starts and other random shakes. Of their 55 forms, 51 kept their energy within 0.05 eV. The other four differed by 0.3 to 0.5 eV (20 to 35% of r²SCAN's mean gap), two each way, so a search can miss a lower form. In cells four times as large, relaxed again in r²SCAN at the lower cutoff and with no new search, 55 formation energies moved by 0.13 eV, and 39 levels by 0.12 (root mean squares; both about 9% of that gap). Those of charged added O, of two holes and of two trapped electrons moved by up to 0.5. At the same structures, 16 r²SCAN levels differed in VASP by 0.04 eV, and 47 formation energies by 0.08 (root mean squares; 3 and 6% of that gap).", "lab_check": "No energy or level of this defect in an amorphous film was compared with a measurement, so those and their trends with composition are unchecked. In crystals, the enthalpies of making Zn(OH)₂, GaOOH and In(OH)₃ from their metals' oxides and water vapour were compared with measured ones, at 298 K and with r²SCAN's harmonic modes. HSE06's were 20% off (0.14 eV for each H₂O; a root mean square), within our bar of 0.2 eV, DD-PBE0's 19%, HISS's 18% and r²SCAN's 6%. HSE06's changes between metals were off by 97% of the measured changes (0.2 eV), which misses our bar of 50%, mostly as it binds GaOOH's water too weakly. The other hybrids' were about as far off, and r²SCAN's by 25%.", "cell": {"atoms": "Ga12 Zn60 O78", "side_Å": 12.43, "film's_density_g/cm³": 5.27}, "site": "cell 1, site 116, an O that was chosen beside its cell's widest void", "cell's_gap_eV": {"r²SCAN": 1.38, "HSE06": 2.58, "DD-PBE0": 3.65, "HISS": 3.5, "HSE06, relaxed": 2.58}, "charges": [{"charge": "0", "starting_structures": "170", "it_is": "two hydroxyls", "its_anions": [{"atom": "O", "its_metals_(and_how_many_O_each_has)": "Zn at 2.02 Å (4 O), Zn at 2.03 Å (4 O), Zn at 2.22 Å (5 O)", "Bader_charge_e": -1.29}, {"atom": "O", "its_metals_(and_how_many_O_each_has)": "Zn at 1.99 Å (5 O), Zn at 2.03 Å (4 O), Zn at 2.08 Å (4 O)", "Bader_charge_e": -1.28}], "hydrogen": [{"nearest_O_Å": 0.992, "next_O_Å": 1.79, "between_those_O_Å": 2.76, "nearest_O's_metals": "Zn at 1.99 Å (5 O), Zn at 2.03 Å (4 O), Zn at 2.08 Å (4 O)", "other_H_Å": 4.744, "Bader_charge_e": 0.61}, {"nearest_O_Å": 1.005, "next_O_Å": 1.62, "between_those_O_Å": 2.61, "nearest_O's_metals": "Zn at 2.02 Å (4 O), Zn at 2.03 Å (4 O), Zn at 2.22 Å (5 O)", "other_H_Å": 4.744, "Bader_charge_e": 0.61}], "from_the_chosen_site_Å": 6.86, "film's_change": {"furthest_move": "Ga by 1.21 Å", "move_over_0.5_Å": "1 Ga, 4 Zn and 1 O", "bonds_broken": "1 Ga–O and 4 Zn–O", "bonds_made": "3 Zn–O"}, "atoms_within_3.5_Å_xyz": "Zn -0.26 0.41 0.42; O 1.59 -0.25 0.16; O -1.38 -0.11 -1.11; H -0.67 -1.56 -1.02; O -0.74 -0.46 2.07; O -0.12 -2.37 -0.79; O 0.12 2.37 0.79; Zn 1.77 -1.72 -1.15; Zn -0.58 0.61 -2.61; Zn -0.65 -2.35 1.37; H 0.57 2.88 0.07; Ga 2.78 1.07 -0.31; O -2.71 -1.92 0.79; Zn -3.20 -0.93 -0.79", "its_own_atoms'_wavenumbers_cm⁻¹": [3194, 2907, 1134, 1126, 1081, 1004, 428, 422, 364, 345, 333, 289], "formation_energy_eV": {"r²SCAN": -1.6, "HSE06": -1.37, "DD-PBE0": -1.42, "HISS": -1.56, "HSE06, relaxed": -1.37}, "to_add_for_a_free_energy_eV": {"against": "0.01 bar of H₂O"}, "lowest_form_of_the_other_sort": {"it_is": "a whole molecule", "its_anions": [{"atom": "O", "its_metals_(and_how_many_O_each_has)": "Zn at 2.15 Å (5 O)", "Bader_charge_e": -1.3}], "hydrogen": [{"nearest_O_Å": 0.979, "next_O_Å": 1.84, "between_those_O_Å": 2.74, "nearest_O's_metals": "Zn at 2.15 Å (5 O)", "other_H_Å": 1.613, "Bader_charge_e": 0.62}, {"nearest_O_Å": 1.023, "next_O_Å": 1.54, "between_those_O_Å": 2.55, "nearest_O's_metals": "Zn at 2.15 Å (5 O)", "other_H_Å": 1.613, "Bader_charge_e": 0.64}], "from_the_chosen_site_Å": 2.86, "film's_change": {"furthest_move": "O by 0.70 Å", "move_over_0.5_Å": "3 O", "bonds_broken": "1 Zn–O", "bonds_made": "2 Zn–O"}, "atoms_within_3.5_Å_xyz": "O 0.00 0.00 0.00; H -0.83 -0.51 -0.03; H 0.00 0.54 0.87; Zn 1.90 -0.21 -0.97; O 0.21 1.41 2.12; O -2.55 -0.80 -0.61; Zn -2.43 1.17 -1.01; O 2.67 1.16 0.40; O 1.60 1.30 -2.10; O -0.30 -2.94 0.85; Zn 2.07 0.73 2.19; Zn -1.60 -1.28 -2.41; Zn 0.80 -2.99 -0.81; O 0.15 -2.10 -2.42; O -1.62 2.78 0.02; Ga 0.24 -2.12 2.43; O 2.46 -2.02 -0.68; Zn -0.10 1.46 -2.99; O 1.83 -1.20 2.57; O -1.83 0.64 -2.77; O -1.19 -1.09 2.98; Zn 0.02 3.14 1.37", "its_own_atoms'_wavenumbers_cm⁻¹": [3435, 2593, 1656, 1024, 818, 639, 312, 271, 134], "formation_energy_eV": {"r²SCAN": -0.82, "HSE06": -0.51, "DD-PBE0": -0.54, "HISS": -0.57}, "to_add_for_a_free_energy_eV": {"against": "0.01 bar of H₂O", "100 °C": 0.81}}}], "two_hydroxyls_over_the_whole_molecule_eV": {"r²SCAN": -0.78, "HSE06": -0.86, "DD-PBE0": -0.88, "HISS": -0.99}, "notes": ["At charge 0, the film doesn't go back once the defect is undone, but in r²SCAN stays 0.17 eV over where it began.", "In the form of the other sort, relaxing in HSE06 led to another structure, with a move of 0.9 Å, so that has no value."], "note_on_the_runs": "A run of rough relaxations has up to four, with the time of all and the steps of the longest.", "run_times": ["rough r²SCAN relaxations of a search, in our DFT code, 46 runs (150 to 153 atoms): 95 to 1,755 s each on 4 vCPUs (AMD EPYC, Intel Xeon).", "relaxations with a learned potential, and not DFT (153 atoms): 5 s on one shared H100.", "r²SCAN relaxation and single point, in our DFT code, 4 runs (150 to 153 atoms): 161 to 200 s each on 8 vCPUs (AMD EPYC).", "single points in HSE06, DD-PBE0, HISS, with the search for lower states, in our DFT code, 2 runs (153 atoms): 34 to 38 s each on one H100.", "HSE06 relaxation and single point, in our DFT code, 2 runs (153 atoms): 24 to 28 s each on one H100.", "r²SCAN force constants by finite differences, in our DFT code, 3 runs (150 to 153 atoms): 309 to 1,208 s each on 8 vCPUs (AMD EPYC, Intel Xeon).", "the molecule H₂O in each method, with its modes, in our DFT code (3 atoms): 207 s on 8 vCPUs (AMD EPYC 9755).", "rough r²SCAN relaxations of a search, in our DFT code (150 atoms): 29 s on 8 vCPUs (AMD EPYC).", "single points in HSE06, DD-PBE0, HISS, with the search for lower states, in our DFT code (150 atoms): 35 s on one H200.", "HSE06 relaxation and single point, in our DFT code (150 atoms): 19 s on one H200.", "single points in r²SCAN, HSE06, DD-PBE0, HISS, with the search for lower states, in our DFT code (150 atoms): 97 s on one H200.", "single points in HSE06, with the search for lower states, in our DFT code (150 atoms): 37 s on one H200."]}